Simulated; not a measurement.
{"formula": "Mg8PdBi2", "space_group": "C2/m", "property": "relaxed structure and formation energy", "method": {"name": "r²SCAN", "program": "our DFT code", "known_error": "On alloys and other crystals with few anions or none in our tests, it missed measured formation enthalpies by 0.05 eV per atom and volumes by 1.5% on average. Its competing phases and elements may have used any of our builds. Put on one zero, their energies agreed within 0.13 meV per atom in nine of ten, but about one magnetic run in fifty ended in another state."}, "notes": ["A learned potential took the relaxation's first steps, and DFT finished it. No distortion of lower symmetry was looked for, except any that an order of spins or orbitals brings, so the crystal may be unstable against one.", "The values with spin–orbit coupling rest on a further run, with no atom moved. All the others leave it out. In our tests on six compounds, our DFT code and VASP differed by 0.01 eV per atom on average in the coupling's effect on the formation energy.", "The hull is built from a list of measured and predicted phases of these elements, in the same method. Most of those were relaxed by a learned potential and then loosely by DFT, which in a few left the potential's cell as it was.", "In our tests the cohesive energies of 22 transition metals missed by 0.4 eV per atom on average, and a compound carries its elements' errors in proportion.", "Without spin–orbit coupling, which lowers free atoms of Tl, Pb, Bi and Po, the cohesive energy is too high.", "The states at the Fermi level are averaged over about 0.1 eV.", "A label such as Mg1 counts that element's sites, in the structure's order.", "The formation energy is relative to hcp Mg, fcc Pd (ferromagnetic in r²SCAN, unlike the real metal; the moments lower that metal by about 10 meV per Pd atom) and rhombohedral Bi.", "Our list of phases has no other structure of this formula, so none was compared."], "structure": {"cell": {"a": 20.761, "b": 4.427, "c": 5.883, "beta": 96.04}, "sites": [["Mg", "4i", 0.0708, 0, 0.6455], ["Mg", "4i", 0.1326, 0, 0.1488], ["Mg", "4i", 0.2382, 0, 0.8021], ["Mg", "4i", 0.47, 0, 0.7619], ["Pd", "2a", 0, 0, 0], ["Bi", "4i", 0.34, 0, 0.4806]], "relaxed_in": "r²SCAN", "before_relaxation": {"source": "a calculated one from the Alexandria database", "space_group": "C2/m", "cell": {"a": 20.828, "b": 4.485, "c": 5.892, "beta": 96.31}, "sites": [["Mg", "4i", 0.0696, 0, 0.6405], ["Mg", "4i", 0.1326, 0, 0.1466], ["Mg", "4i", 0.2408, 0, 0.809], ["Mg", "4i", 0.4708, 0, 0.7597], ["Pd", "2a", 0, 0, 0], ["Bi", "4i", 0.3391, 0, 0.4693]]}}, "values": {"formation_energy_eV_per_atom": -0.204, "energy_above_hull_meV_per_atom": 100, "cohesive_energy_eV_per_atom": 2.24, "band_gap_eV": 0.0, "states_at_fermi_level_per_eV_per_atom": 0.26, "unenhanced_sommerfeld_coefficient_mJ_per_K2_per_mol_of_atoms": 0.62, "density_g_per_cm3": 4.44, "volume_Å3_per_atom": 24.44, "magnetic_order": "none", "formation_energy_with_spin_orbit_eV_per_atom": -0.194, "band_gap_with_spin_orbit_eV": 0.0, "states_at_fermi_level_with_spin_orbit_per_eV_per_atom": 0.28, "dimensions_of_bonding": 3, "is_polar": false, "nearest_neighbours_Å": {"Mg–Pd": 2.66, "Mg–Bi": 2.98}, "neighbours": {"Mg1": "1 Pd at 2.67 Å, 2 Bi at 3.03 Å and 8 Mg at 3.10 to 3.50 Å", "Mg2": "1 Pd at 2.80 Å, 7 Mg at 3.10 to 3.47 Å and 2 Bi at 3.12 Å", "Mg3": "3 Bi (1 at 2.98 and 2 at 3.12 Å) and 6 Mg at 3.15 to 3.50 Å", "Mg4": "2 Pd at 2.66 Å (113° apart), 8 Mg at 2.94 to 3.44 Å and 1 Bi at 3.01 Å", "Pd": "8 Mg (4 at 2.66, 2 at 2.67 and 2 at 2.80 Å) [cube]", "Bi": "8 Mg at 2.98 to 3.12 Å"}, "lowest_mixture_of_other_formulas": [{"formula": "Mg3Bi2", "space_group": "Ia-3", "share_of_atoms": 0.455, "formation_energy_eV_per_atom": -0.324, "structure_is_from": "the Materials Project"}, {"formula": "Mg26Pd7", "space_group": "Fm-3", "share_of_atoms": 0.429, "formation_energy_eV_per_atom": -0.366, "structure_is_by_analogy": true}, {"formula": "Mg", "share_of_atoms": 0.117}], "energy_above_that_mixture_meV_per_atom": 100}, "notes_on_the_results": {"notes": ["No moments survive from a start with parallel spins."]}, "run_times": {"relaxation_and_ground_state": ["The learned potential PET-MAD, first guess at the structure, which DFT may not use (11 atoms): 10 s on 4 vCPUs (Intel Xeon).", "Our DFT code, r²SCAN single point, 2 runs (11 atoms): 15 s (144 k-points, light settings) and 18 s (35 k-points, spin-polarised) on 4 vCPUs (AMD EPYC).", "Our DFT code, r²SCAN single point, 2 runs (11 atoms): 11 s (144 k-points, spin-polarised, light settings) and 13 s (336 k-points) on 16 vCPUs (AMD EPYC).", "Our DFT code, r²SCAN relaxation, 2 runs (11 atoms, 5 steps): 16 s (160 k-points) and 23 s (336 k-points) on 16 vCPUs (AMD EPYC).", "Our DFT code, r²SCAN single point with band energies (11 atoms, 196 k-points, bands at 276 k-points): 21 s on 16 vCPUs (AMD EPYC).", "Our DFT code, r²SCAN single point with density of states (11 atoms, 100 k-points, 800-point k-mesh for the density of states): 10 s on 16 vCPUs (AMD EPYC).", "Our DFT code, r²SCAN+SOC single point with density of states (11 atoms, 100 k-points, 800-point k-mesh for the density of states): 40 s on 16 vCPUs (AMD EPYC).", "Together these used 39 vCPU-minutes."]}}